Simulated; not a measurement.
{"formula": "BiRe2O6", "space_group": "C2/c", "property": "orbital make-up of the electronic states", "method": {"name": "r²SCAN, with Löwdin's projections of the states", "program": "our DFT code", "known_error": "In our tests on 61 crystals, our DFT code and VASP agreed within 0.05 eV on a centre and 1 point on a share nine times in ten, but another choice of orbitals often changes a share by 10 to 60% of itself, and typically moves a centre by 0.1 eV, or by 0.3 for an early metal's d and 0.7 for a metal's p."}, "notes": ["Our DFT code projects the states on free atoms' orbitals, made orthogonal by Löwdin's method, and our own script averages over energy, so counts and shares are approximate.", "A shell's centre is the mean energy of the middle 80% of its filled states, over all its element's atoms, and its marks are the means around their 10% and 90% points. Its count includes its share of the bonds, so a formally empty shell has one too.", "What a shell has below the lowest energy that is counted, as in the 2s bands of N, O and F, is left out, so its count can be short.", "Energies are from the Fermi level, and states are counted down to −12 eV, or −17 for Bi 6s. A shell may have gaps between its marks, so its centre is a mean and needn't be a level. Weight in a distant band can pull a mark far out, and the centre too.", "Densities of states are of both spins, and are converged to about 5%, except beside narrow peaks and in dips. Those at the Fermi level are averaged over about 0.1 eV, so beside a steep edge they take in its tail.", "The rest of the states lies in shells that aren't named, such as most elements' outer s, or in no orbital, as between the atoms. Most metals' empty p shells aren't projected on, so their neighbours' counts and shares take in part of that weight.", "These states are calculated without spin–orbit coupling, which would split Bi 6p and Re 5d."], "values": {"filled_shells": {"Bi 6s": {"electrons_per_atom": 1.7, "centre_eV": -10.15, "lower_mark_eV": -12.2, "upper_mark_eV": -3.7}, "Bi 6p": {"electrons_per_atom": 1.3, "centre_eV": -5.58, "lower_mark_eV": -7.9, "upper_mark_eV": -2.5}, "Re 5d": {"electrons_per_atom": 4.5, "centre_eV": -5.07, "lower_mark_eV": -9.0, "upper_mark_eV": -0.9}, "O 2p": {"electrons_per_atom": 4.9, "centre_eV": -5.46, "lower_mark_eV": -8.6, "upper_mark_eV": -3.0}}, "states_at_the_fermi_level_per_eV_per_atom": 0.25, "mean_states_per_eV_per_atom_in_ranges_from_the_fermi_level": {"−1.5 to 0 eV": 0.2, "−0.3 to 0 eV": 0.19, "0 to 0.3 eV": 0.31, "0 to 1.5 eV": 0.34}, "shares_at_the_fermi_level_percent": {"Re 5d": 71, "O 2p": 24, "Bi 6p": 3, "the rest": 2}, "states_at_the_fermi_level_per_eV_per_atom_of_its_element": {"Bi 6s": 0.003, "Bi 6p": 0.074, "Re 5d": 0.8, "O 2p": 0.088}}, "structure": {"cell": {"a": 16.089, "b": 4.93, "c": 5.534, "beta": 92.3}, "sites": [["Bi", "4e", 0, 0.2241, 0.25], ["Re", "8f", 0.1817, 0.265, 0.8897], ["O", "8f", 0.0709, 0.096, 0.9175], ["O", "8f", 0.1397, 0.4738, 0.614], ["O", "8f", 0.2157, 0.0201, 0.1694]], "relaxed_in": "r²SCAN", "starting_structure": "a calculated one from the Materials Project"}, "ground_state": {"method": "r²SCAN", "program": "our DFT code", "energy_above_hull_meV_per_atom": 0, "magnetic_order": "none"}, "notes_on_the_results": {"notes": ["Within 1.5 eV of the Fermi level the density of states, per eV and atom and averaged over about 0.1 eV, is highest (0.52) at +0.75 eV. It stays above half of that from +0.03 to +1.28 eV. Within 1.5 eV of the Fermi level it is lowest (0.11) at −0.50 eV."]}, "run_times": {"this_property": ["Our DFT code, r²SCAN single point with density of states (18 atoms, 448 k-points, 2,352-point k-mesh for the density of states): 72 s on 16 vCPUs (AMD EPYC)."]}}